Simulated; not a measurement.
{"formula": "C6H7BrO3", "space_group": "P2_12_12_1", "property": "point defect", "of": {"defect": "Br vacancy"}, "method": {"name": "r²SCAN+rVV10 supercell at one k-point, searched from several starting structures in PBEsol, corrected for its size, and set against HSE06's band edges", "program": "VASP 6.6.1, with our DFT code for the band edges and the permittivity, and pydefect 0.10.1 for the correction", "known_error": "Seven anion vacancies' levels were 0.6 eV from measured ones on average; formation energies were 0.5 eV off for Schottky and Frenkel pairs, nearly all in halides, and a like calculation of neutral oxygen vacancies was 0.8 eV off."}, "notes": ["Charges from +3 to −1 were calculated, in a supercell of 136 atoms whose images lie 10.5 Å apart. There, at one mean-value k-point, away from Γ, VASP relaxed eight defect structures with PBEsol, and then, with r²SCAN+rVV10, the best at each charge that the defect held. A relaxation stops, often at its first step in the second functional, once it is predicted to gain under 4 meV more in the first or 8 meV in the second, and that gain is counted. One that runs out of steps may have up to 50 meV left. The size correction (after Kumagai and Oba) uses a static permittivity of 3.1 to 4.1 by axis.", "The remaining notes are on the crystal's structure and ground state.", "In a crystal of molecules, the gap in r²SCAN+rVV10 was typically 35 to 45% narrower than by G₀W₀ in our tests."], "caution": "Some of these results are doubtful; see the notes after them.", "structure": {"cell": {"a": 6.341, "b": 8.372, "c": 12.366}, "sites": [["C", "4a", 0.0235, 0.1794, 0.1755], ["C", "4a", 0.0422, 0.5949, 0.4089], ["C", "4a", 0.1025, 0.4437, 0.8282], ["C", "4a", 0.1147, 0.7229, 0.2307], ["C", "4a", 0.1725, 0.3553, 0.7331], ["C", "4a", 0.2374, 0.4643, 0.9278], ["H", "4a", 0.0653, 0.9589, 0.6573], ["H", "4a", 0.0922, 0.2513, 0.3917], ["H", "4a", 0.0552, 0.3065, 0.6779], ["H", "4a", 0.1363, 0.8533, 0.23], ["H", "4a", 0.1842, 0.2231, 0.1806], ["H", "4a", 0.1672, 0.3969, 0.9949], ["H", "4a", 0.1613, 0.6483, 0.0226], ["O", "4a", 0.0158, 0.6733, 0.132], ["O", "4a", 0.1795, 0.5268, 0.7352], ["O", "4a", 0.2369, 0.6296, 0.9536], ["Br", "4a", 0.1533, 0.0412, 0.9791]], "relaxed_in": "r²SCAN+rVV10", "starting_structure": "a measured one from the Crystallography Open Database"}, "values": {"host_band_gap_eV": 5.37, "stable_charges": [1, 0, -1], "transition_levels": [{"charges": "+1/0", "above_valence_band_eV": 0.8, "below_conduction_band_eV": 4.57}, {"charges": "0/-1", "above_valence_band_eV": 3.95, "below_conduction_band_eV": 1.41}], "formation_energy_with_fermi_level_at_valence_band_top_eV": {"+1": 0.85, "0": 1.65, "-1": 5.6}, "formation_energy_with_fermi_level_in_mid_gap_eV": 1.65, "growth_for_these_energies": {"chemical_potentials_from_elements_at_0_K_eV": {"Br": -0.73}, "in_equilibrium_with": ["the phases into which the crystal would decompose, in its place", "elemental C", "solid (H₃O)Br·2H₂O from the Materials Project", "solid CH₄ from the Materials Project", "solid (H₃O)Br·3H₂O from the Materials Project"]}, "opposite_growth": {"chemical_potentials_from_elements_at_0_K_eV": {"Br": -0.47}, "in_equilibrium_with": ["the phases into which the crystal would decompose, in its place", "elemental C", "solid (H₃O)Br·2H₂O from the Materials Project", "solid (H₃O)Br·3H₂O from the Materials Project", "solid CO₂ from the Materials Project"], "adds_to_formation_energy_eV": 0.26}, "unpaired_electrons": {"+1": 0, "0": 1, "-1": 0}, "capture_of_a_carrier": {"charge_before": -1, "captures": "hole", "zero_phonon_line_eV": 3.95, "relaxation_energy_eV": 0.78, "mean_phonon_energy_meV": 109, "huang_rhys_factor": null, "classical_barrier_to_nonradiative_capture_eV": 3.24, "emission_peak_if_radiative_eV": 3.18, "emission_width_at_300_K_eV": 0.7}}, "ground_state": {"method": "r²SCAN+rVV10", "program": "our DFT code", "energy_above_hull_meV_per_atom": 347, "magnetic_order": "none"}, "notes_on_the_results": {"notes": ["Aligned by the mean electrostatic potential, HSE06's valence-band top lies 0.48 eV below r²SCAN+rVV10's, and its conduction-band bottom 0.50 eV above r²SCAN+rVV10's, whose gap is 4.40 eV with the supercell's settings. Unless it is said below, a deep level stays put while those edges move, so its depth changes by that edge's shift.", "At a charge of +1, its nearest C (at first 1.91 Å away) moves about 0.3 Å outwards. At a charge of 0, with one unpaired electron and 71% of the atoms' spin on one C, its nearest C (at first 1.91 Å away) moves about 0.05 Å outwards. At a charge of −1, its nearest C (at first 1.91 Å away) moves by under 0.05 Å on average.", "By these energies the crystal can't form from Br₂, H₂ and O₂ at 1000 K and 1 bar (−1.08 eV for Br, −0.71 eV for H and −1.10 eV for O), so, of the growths that its competing phases allow, the one that needs the least of those gases is taken, whether or not it is the best. These energies put the crystal 347 meV per atom above its competing phases of other formulas, so it is taken as level with them, which narrows the chemical potentials' range or fixes them.", "At a charge of −1 the defect can capture a hole from the valence-band top, which frees 3.95 eV. The atoms then move, by 4.7 amu^½ Å in mass-weighted distance, and give 0.78 eV to phonons, so the emission peaks at 3.18 eV. Of that relaxation, 0.13 eV is the correction for the cell's size, mostly for the ions' polarisation beyond it. The motion and its forces are only those within the cell. By the forces that set off that motion, the phonons' mean energy is 109 meV, and so the Huang–Rhys factor is 7.1. That makes the band 0.68 eV wide at half its height in the cold, and 0.70 eV at 300 K. The two states' parabolas cross 3.2 eV up, which is the classical barrier to capture without light. Any error in HSE06's gap passes into these energies. Stiff modes rule the phonons' mean energy, and far softer ones the atoms' motion, so that Huang–Rhys factor can't be trusted. The hole is taken from its band's edge, though by this method it first traps itself in this crystal, by perhaps 0.21 eV, which would lower the zero-phonon line by as much. In our tests in GaN, this method's emission peaks were 0.15 to 0.9 eV too low.", "No growth is in equilibrium with so unstable a crystal. Its own atoms' chemical potentials are on average 0.35 eV higher than those that are used, and one element's may be many times that, which would shift the formation energies, but not the levels.", "HSE06 often makes so wide a gap too narrow, by a few tenths of an eV or, in the widest, by over 2 eV, so levels may lie further from one edge or both than is given, and one just inside the true gap may be missed. The edges' error also passes into the formation energies of charged states, and of those with a shallow or localised carrier.", "The remaining notes are on the crystal's structure and ground state.", "Its volume ends 5% smaller than in the measured structure from which it began. The calculation leaves out thermal and zero-point expansion."]}, "run_times": {"this_property": ["Our DFT code, r²SCAN single point, 2 runs (68 atoms): 13 s (18 k-points) and 17 s (72 k-points) on 16 vCPUs.", "Our DFT code, r²SCAN single point with band energies, 3 runs (68 atoms): from 9 s (18 k-points, bands at 4 k-points) to 26 s (18 k-points, bands at 36 k-points) on 16 vCPUs (AMD EPYC), summing to 53 s.", "Our DFT code, HSE06 single point (68 atoms, 12 k-points): 82 s on 32 vCPUs (Intel Xeon).", "Our DFT code, r²SCAN DFPT Γ-point phonons, permittivity and Born charges with their ground state (68 atoms, 18 k-points, further k-points of its own for the field's response): 2.6 min on 16 vCPUs (AMD EPYC).", "pydefect, finite-size charge corrections, 9 runs: 2 to 4 s each on 4 vCPUs (AMD EPYC), summing to 24 s.", "Its runs, timed or not, include those on the perfect crystal, and any on an element, but not those behind its hull of competing phases."]}}